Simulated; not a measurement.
{"formula": "Sr2MgBiSb", "space_group": "Cmc2_1", "property": "point defect", "of": {"defect": "O on Sb's site"}, "method": {"name": "r²SCAN+rVV10 supercell at one k-point, searched from several starting structures in PBEsol, corrected for its size, and set against HSE06's band edges", "program": "VASP 6.6.1, with our DFT code for the band edges and the permittivity, and pydefect 0.10.1 for the correction"}, "notes": ["Charges from +1 to −1 were calculated, in a supercell of 50 atoms whose images lie 12.2 Å apart. There, at one mean-value k-point, away from Γ, VASP relaxed twelve defect structures with PBEsol, and then, with r²SCAN+rVV10, the best at each charge that the defect held. A relaxation stops, often at its first step in the second functional, once it is predicted to gain under 4 meV more in the first or 8 meV in the second, and that gain is counted. One that runs out of steps may have up to 50 meV left. The size correction (after Kumagai and Oba) uses a static permittivity of 14.9 to 15.8 by axis.", "O₂ is taken as no richer than at 1000 K and 1 bar, and all else is at 0 K.", "The remaining notes are on the crystal's structure and ground state.", "Without spin–orbit coupling, the gap in r²SCAN+rVV10 of a compound of Pb, Bi or Po can be far wider than the real one, as it is in PbTe and Bi₂Te₃.", "With spin–orbit coupling a gap in r²SCAN+rVV10 is usually too narrow, so it needn't be nearer the real one than the gap without."], "caution": "Some of these results are doubtful; see the notes after them.", "structure": {"cell": {"a": 4.822, "b": 18.128, "c": 7.845}, "sites": [["Sr", "4a", 0, 0.0262, 0], ["Sr", "4a", 0, 0.1993, 0.3149], ["Mg", "4a", 0, 0.4051, 0.1557], ["Bi", "4a", 0, 0.173, 0.7501], ["Sb", "4a", 0, 0.4371, 0.7875]], "relaxed_in": "r²SCAN+rVV10", "starting_structure": "a calculated one from the Open Quantum Materials Database"}, "values": {"host_band_gap_eV": 1.18, "stable_charges": [1, 0, -1], "transition_levels": [{"charges": "+1/0", "above_valence_band_eV": 0.69, "below_conduction_band_eV": 0.49}, {"charges": "0/-1", "above_valence_band_eV": 1.11, "below_conduction_band_eV": 0.07}], "formation_energy_with_fermi_level_at_valence_band_top_eV": {"+1": 2.15, "0": 2.83, "-1": 3.94}, "formation_energy_with_fermi_level_in_mid_gap_eV": 2.73, "growth_for_these_energies": {"favours_the_defect": "most", "chemical_potentials_from_elements_at_0_K_eV": {"O": -6.05, "Sb": -2.06}, "in_equilibrium_with": ["elemental Mg", "solid Sr₂MgSb₂ from OQMD", "solid Sr₅Bi₃ from the Materials Project", "solid MgO from the Materials Project"]}, "unpaired_electrons": {"+1": 0, "0": 1, "-1": 0}, "capture_of_a_carrier": {"charge_before": 0, "captures": "hole", "zero_phonon_line_eV": 0.69, "relaxation_energy_eV": 0.47, "mean_phonon_energy_meV": null, "huang_rhys_factor": null, "classical_barrier_to_nonradiative_capture_eV": null, "emission_peak_if_radiative_eV": null, "emission_width_at_300_K_eV": null}}, "ground_state": {"method": "r²SCAN+rVV10", "program": "our DFT code", "energy_above_hull_meV_per_atom": 0, "magnetic_order": "none"}, "notes_on_the_results": {"notes": ["Aligned by the mean electrostatic potential, HSE06's valence-band top lies 0.15 eV below r²SCAN+rVV10's, and its conduction-band bottom 0.04 eV above r²SCAN+rVV10's, whose gap is 0.98 eV with the supercell's settings. These values leave out spin–orbit coupling, which narrows the ground state's gap by 0.34 eV. Unless it is said below, a deep level stays put while those edges move, so its depth changes by that edge's shift.", "At a charge of +1, it has 2 Mg at 2.03 Å and 2 Sr at 2.59 Å, where Sb had 2 Mg at 2.95 to 3.04 Å and 6 Sr at 3.35 to 3.46 Å (of which 4 Sr are now 3.96 to 4.51 Å away), and lies 1.3 Å off the site. At a charge of 0, with one unpaired electron and 67% of the atoms' spin on one Mg, two Bi, one O and two Sr, it has 1 Mg at 1.97 Å and 3 Sr at 2.44 to 2.50 Å, where Sb had 2 Mg at 2.95 to 3.04 Å and 6 Sr at 3.35 to 3.46 Å (of which 3 Sr are now 3.77 to 4.99 Å away and 1 Mg is now 4.33 Å away), and lies 1.4 Å off the site, and 2 Sr atoms have moved 0.8 Å towards the defect's site. At a charge of −1, it has 1 Mg at 1.95 Å and 3 Sr at 2.41 to 2.44 Å, where Sb had 2 Mg at 2.95 to 3.04 Å and 6 Sr at 3.35 to 3.46 Å (of which 3 Sr are now 3.81 to 5.09 Å away and 1 Mg is now 4.12 Å away), and lies 1.6 Å off the site, and 2 Sr atoms have moved 0.8 to 0.9 Å towards the defect's site.", "At a charge of 0 the defect can capture a hole from the valence-band top, which frees 0.69 eV. The atoms then rearrange, by 22.9 amu^½ Å in mass-weighted distance, and give 0.47 eV to phonons, so the emission peaks at 0.22 eV. Of that relaxation, 0.12 eV is the correction for the cell's size, mostly for the ions' polarisation beyond it. The motion and its forces are only those within the cell. An atom moves by 1.5 Å or more, so that distance is too long if a like site lies nearer. By the forces that set off that motion, the phonons' mean energy is 21 meV, and so the Huang–Rhys factor is 23. That makes the band 0.23 eV wide at half its height in the cold, and 0.38 eV at 300 K. The two states' parabolas cross 0.03 eV up, which is the classical barrier to capture without light. Any error in HSE06's gap passes into these energies. One pair of parabolas doesn't describe so long a move, so the phonons' energy, the Huang–Rhys factor and the barrier can't be trusted. By these energies so much of what the capture frees goes to phonons that it would hardly give light, so its peak and width are only for information. In our tests in GaN, this method's emission peaks were 0.15 to 0.9 eV too low.", "The level (0/−1) lies so near the conduction-band bottom that the charge −1 may not be stable. Only the nearest neighbours are listed, so longer bonds may be left out."], "on_the_method": {"known_error": "Twenty donors' levels were 0.15 eV from measured ones on average, but the seven deeper than 0.1 eV were 0.4 off and the worst 1.4; formation energies were 0.5 eV off for Schottky and Frenkel pairs, nearly all in halides, and a like calculation of neutral oxygen vacancies was 0.8 eV off."}}, "run_times": {"this_property": ["Our DFT code, r²SCAN single point, 2 runs (10 atoms): 14 s (36 k-points) and 28 s (144 k-points) on 4 vCPUs (AMD EPYC).", "Our DFT code, r²SCAN single point with band energies, 2 runs (10 atoms, 36 k-points): 17 s (bands at 17 k-points) and 34 s (bands at 62 k-points) on 4 vCPUs (AMD EPYC).", "Our DFT code, HSE06 single point with band energies (10 atoms, 48 k-points, bands at 1 k-point): 2.0 min on 16 vCPUs (AMD EPYC).", "Our DFT code, r²SCAN single point with band energies (10 atoms, 48 k-points, bands at 4 k-points): 8 s on 4 vCPUs (AMD EPYC).", "Our DFT code, r²SCAN DFPT Γ-point phonons, permittivity and Born charges with their ground state (10 atoms, 80 k-points, 270-point k-mesh for the density and further k-points of its own for the field's response): 1.7 min on 16 vCPUs (AMD EPYC).", "pydefect, finite-size charge corrections, 13 runs: 2 s each on 4 vCPUs, summing to 26 s.", "Its runs, timed or not, include those on the perfect crystal, and any on an element, but not those behind its hull of competing phases."]}}